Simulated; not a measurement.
{"property": "XPS core-level shifts at a defect", "host": "bixbyite Y₂O₃", "formula": "Y2O3", "space_group": "Ia-3", "defect": "Hf on a site of Y next to Si on a site of Y", "symbol": "Hf_Y–Si_Y(-2)", "charge": -2, "series": ["Core-level shifts of Si in bixbyite Y₂O₃", "Core-level shifts of the host's atoms around a guest on a site of Y next to Si on a site of Y in bixbyite Y₂O₃"], "method": "Every value is calculated by DFT, and not measured, in the plane-wave PAW program VASP 6.6.1. The cell has 160 sites, on a lattice from r²SCAN in our DFT code, with one mean-value k-point, a cutoff of 410 eV and the PAW files Hf_sv_GW, O, Si_GW and Y_sv. The start is the lowest state of this charge in an earlier search of many sites, shapes and spins, in r²SCAN and HSE06. Its relaxation is in the meta-GGA r²SCAN, as a closed shell. That state's bonds, charges and core levels are used to choose at most three atoms, within 5.5 Å of the defect. On that structure, r²SCAN, the screened hybrid HSE06 and the GGA PBEsol give each one's binding energy as the difference of two total energies (ΔSCF), without and with a whole core hole. Its electron leaves the cell, the valence electrons relax, and the atoms and the other core electrons are held. The hole has no spin, and there is no spin–orbit coupling. Such an energy holds a constant of the PAW file, so only its shift is given, from a reference in the same supercell. Our own code aligns each cell with the perfect one by its far atoms' core levels, and takes out the potential of a charged defect's images, as Kumagai and Oba's point charges (Phys. Rev. B 89, 195205) in the crystal's calculated static permittivity. Bader charges are from critic2, with the smooth valence density summed in the whole density's basins, so they can differ from all-electron ones. The warm-ups start from neutral atoms' density, which in a charged cell draws a harmless warning from VASP's mixer (BRMIX).", "definitions": "A positive shift is to a higher binding energy. It's that between two peaks of one sample, with one Fermi level, in the limit of few defects. A defect that moves the Fermi level also moves all the peaks together, which isn't counted. A charged defect's own potential is counted, with no screening by free carriers or by a nearby defect of the other sign. The initial-state part is from the Kohn–Sham core level in the ground state, and the screening part is the rest, which is negative where the electrons screen the hole better than at the reference. The final state is the one that an SCF with a closed shell reached, and there are no satellites, widths or intensities. Few atoms lie beside a dilute defect, so a shift doesn't show that its peak could be seen. A small v is a vacancy.", "lab_check": "This method missed its lab check, whose mark was a mean miss of 25%. On 36 shifts of a host's atom with one or two known bonds changed, r²SCAN's mean miss was 0.63 eV, or 56% of the measured shifts' mean size (59% in HSE06 and 52% in PBEsol). Of the 34 that were measured at 0.3 eV or more, it gave 33 the right sign and 1 almost no shift, but it gave the smaller shift of Si–H in silicon the wrong sign. All are lines of O, C, Si, Ge or As, so no metal's line was checked, and none was measured at a lone defect in a bulk crystal. They are of the same bond at a surface, at an interface or in a film, where its strain, screening and charge differ. Our shift was too large in 13 of the 14 where our defect was charged (mostly O–H), and too small in 15 of the 22 where it was neutral. On 6 shifts between two forms of a guest, mostly in heavily doped or implanted samples, r²SCAN's mean miss was 2.55 eV (89%), with every sign right. Most of that miss is from two shifts in SiO₂ between forms of opposite charge, which it made about 2.5 times too large.", "known_error": "In our tests in r²SCAN, a cell about twice as large moved 35 shifts at 16 charged defects by a mean 0.02 eV (1.5% of their mean size) and at most 0.08, and 12 shifts at 6 neutral ones by a mean 0.04 eV (6%) and at most 0.15, at a deep defect in silicon. A cutoff of 600 eV with harder PAW files for the light elements moved 20 shifts by a mean 0.01 eV (0.7%). Like atoms' core levels in the perfect cells differ by up to 0.04 eV, and mostly by under 0.01, so a shift of under 0.1 eV means little. Searching 61 defects again, with three times the random moves, found a lower state at 7 of their 183 stable charges (4%).", "notes": ["In our tests on a few gas molecules, this PAW file for Hf, with its frozen core, made Hf 4f shifts from the HfO₂ molecule's line about 0.3 eV (19%) larger than all-electron ΔSCF's in PySCF.", "In our tests on a few gas molecules, the frozen core of this PAW file for Si made Si 2p shifts about 10% larger than all-electron ΔSCF's in PySCF with bonds to F or Cl, and about 20% with bonds to O."], "lines": [{"line": "Hf 4f", "atom": "Hf1", "which": "the defect's own Hf", "neighbours_in_r²SCAN": "6 O at 1.95 to 2.23 Å", "Bader_charge_in_r²SCAN_e": 2.58, "against": "the line of Hf_Y(+1) in the same crystal", "no_value": {"r²SCAN": "With the core hole, the electrons didn't pass our tests of convergence."}}, {"line": "Si 2p", "atom": "Si2", "which": "the defect's own Si", "neighbours_in_r²SCAN": "2 O at 1.77 to 1.81 Å", "Bader_charge_in_r²SCAN_e": 0.57, "against": "the line of Si_Y(+1) in the same crystal", "shift_eV": {"r²SCAN": -4.23, "HSE06": -4.23, "PBEsol": -3.7}, "agreement_between_methods": "The three methods agree on the sign. They span 0.53 eV, or 13% of their mean size.", "parts_in_r²SCAN_eV": {"initial_state": -3.09, "screening": -1.14}, "alignment_and_images_included_in_r²SCAN_eV": -0.65, "reference_sites_in_r²SCAN": [{"neighbours": "4 O at 1.69 Å", "Bader_charge_e": 3.16}]}, {"line": "O 1s", "atom": "O5", "which": "the O whose bonds the defect changes most, or one of several such, which is on or near a site of its own, 2.0 Å from the nearest part of the defect", "neighbours_in_r²SCAN": "1 Hf at 1.95 Å and 2 Y at 2.19 to 2.34 Å", "Bader_charge_in_r²SCAN_e": -1.36, "against": "the line of O in the perfect crystal", "shift_eV": {"r²SCAN": -1.17, "HSE06": -1.2, "PBEsol": -1.09}, "agreement_between_methods": "The three methods agree on the sign. They span 0.11 eV, or 10% of their mean size.", "parts_in_r²SCAN_eV": {"initial_state": -1.05, "screening": -0.12}, "alignment_and_images_included_in_r²SCAN_eV": -0.42, "reference_sites_in_r²SCAN": [{"neighbours": "4 Y at 2.25 to 2.33 Å", "Bader_charge_e": -1.47}]}], "structure_in_r²SCAN": {"shape": "One Hf lies on a 6-fold site of Y, with 6 O at 1.95 to 2.23 Å. One Si lies between the sites, with 2 O at 1.77 to 1.81 Å. A 6-fold site of Y is empty, 3.59 Å from the Hf and 1.05 Å from the Si. Those two atoms are 3.98 Å apart. The empty site of Y is of kind 2 of 2, which has 6 O at 2.25 to 2.33 Å in the perfect crystal. The site of Y that holds Hf is of kind 1 of 2, which has 6 O at 2.28 Å in the perfect crystal.", "largest_force_eV_per_Å": 0.03, "triplet_above_the_closed_shell_at_this_structure_and_k_point_eV": 0.87, "nearest_and_most_shifted_atoms": {"columns": "atom, x, y and z (Å from the defect's middle), Bader charge (e), and initial-state shift (eV; Hf 4f, O 1s, Si 2p and Y 3d) from its own site in the perfect crystal, or for one of the defect's own atoms from its reference", "rows": ["Hf1 -1.847 -0.203 1.675 +2.58 -1.31", "Si2 1.324 0.385 -0.653 +0.57 -3.09", "O3 2.166 0.726 -2.174 -1.59 +0.05", "O4 2.043 -1.149 -0.027 -1.58 +0.17", "O5 -0.730 1.353 1.291 -1.36 -1.05", "O6 -1.092 -1.702 0.503 -1.40 -0.64", "O7 -3.157 0.675 0.250 -1.44 -0.18", "O8 -0.507 -1.115 3.107 -1.45 -0.21", "O9 -3.278 -1.516 2.676 -1.45 -0.22", "O10 -2.880 1.221 3.044 -1.45 -0.38", "O11 -0.520 -1.730 -2.918 -1.42 -1.26", "O12 -1.034 1.596 -2.592 -1.44 -1.15", "Y13 3.485 2.414 -1.276 +2.12 -0.58", "Y14 3.435 -0.025 1.517 +2.07 -0.66", "Y15 0.963 2.715 1.565 +2.15 -0.64", "Y16 -1.677 2.290 -0.634 +2.20 -0.24", "Y17 -1.791 -0.168 -3.672 +2.19 -0.89", "O18 -0.749 3.673 3.045 -1.46 -0.65", "O19 -2.866 3.645 -2.234 -1.46 -0.68"]}, "references": {"Hf_Y(+1)": "One Hf lies on a 6-fold site of Y, with 6 O at 2.09 to 2.19 Å. The site of Y that holds Hf is of kind 2 of 2, which has 6 O at 2.25 to 2.33 Å in the perfect crystal.", "Si_Y(+1)": "One Si lies 0.36 Å from a 6-fold site of Y, with 4 O at 1.69 Å. The site of Y that holds Si is of kind 2 of 2, which has 6 O at 2.25 to 2.33 Å in the perfect crystal."}, "primitive_cell_Å": ["5.3045 5.3045 5.3045", "5.3045 -5.3045 -5.3045", "-5.3045 5.3045 -5.3045"], "supercell_matrix": [[-1, 1, 0], [0, -1, 1], [1, 2, 1]], "nearest_image_Å": 15}, "run_times": ["r²SCAN relaxation in VASP, with core levels and a triplet's single point, 3 runs (160 atoms): 1,591 to 2,427 s each on 16 vCPUs (AMD EPYC, Intel Xeon).", "r²SCAN relaxation of the perfect cell in VASP, with core levels and Bader charges (160 atoms): 566 s on 16 vCPUs (AMD EPYC).", "r²SCAN single point in VASP, and its Bader charges in critic2, 4 runs (160 atoms): 401 to 779 s each on 16 vCPUs (AMD EPYC, Intel Xeon).", "r²SCAN single points without a core hole and with each, in VASP, from a semilocal warm-up, 4 runs (160 atoms): 598 to 4,193 s each on 16 vCPUs (AMD EPYC, Intel Xeon).", "HSE06 single point without a core hole, in VASP, from a semilocal warm-up, 3 runs (160 atoms): 3,024 to 4,170 s each on 16 vCPUs (AMD EPYC).", "HSE06 single point with a core hole, in VASP, from a semilocal warm-up, 4 runs (160 atoms): 3,492 to 4,297 s each on 16 vCPUs (AMD EPYC, Intel Xeon).", "PBEsol single points without a core hole and with each, in VASP, from a semilocal warm-up, 3 runs (160 atoms): 494 to 1,016 s each on 16 vCPUs (AMD EPYC).", "PBEsol single point without a core hole, in VASP, from a semilocal warm-up (160 atoms): 256 s on 16 vCPUs (AMD EPYC)."]}